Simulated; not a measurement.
{"formula": "BaTa2O3(PO4)2", "space_group": "R-3m", "property": "dielectric response", "method": {"name": "r²SCAN perturbation theory, at 0 K", "program": "dft"}, "notes": ["The indices and the reflectance, at normal incidence, hold well below the gap and above the vibrations, and the polarisability is by Clausius and Mossotti's relation. A single permittivity is a mean over directions, and the single index and the reflectance follow from the mean electronic permittivity. The principal indices are listed lowest first, and the birefringence is their spread.", "Tensors have x along a and y in the plane of a and b, and a Born tensor is that of the atom at its site's listed position, with a row for each direction of the field. An element's sites are numbered in the structure's order.", "The listed frequencies are harmonic, at Γ and transverse, with each degenerate set given once, and a negative one is imaginary. Stability away from Γ wasn't calculated.", "The values leave out spin–orbit coupling.", "The remaining notes are on the crystal's structure and ground state.", "In a wide-gap oxide of Ti, V, Nb, Ta, Mo or W, the gap in r²SCAN is typically 0 to 15% below the measured edge of absorption, by our tests."], "caution": "Some of these results are doubtful; see the notes after them.", "structure": {"cell": {"a": 5.29, "c": 29.153}, "sites": [["Ba", "3a", 0, 0, 0], ["Ta", "6c", 0, 0, 0.1292], ["P", "6c", 0, 0, 0.3997], ["O", "6c", 0, 0, 0.3481], ["O", "9d", 0.5, 0, 0.5], ["O", "18h", 0.1588, 0.8412, 0.5819]], "relaxed_in": "r²SCAN", "starting_structure": "a calculated one, made by putting other elements into a structure from the Materials Project or the Crystallography Open Database and relaxing it with the learned potential PET-OMat"}, "values": {"static_permittivity": null, "electronic_permittivity": 3.43, "ionic_permittivity": null, "refractive_index": 1.85, "principal_refractive_indices": [1.795, 1.879, 1.879], "birefringence": 0.084, "reflectance_below_the_gap": 0.089, "electronic_polarisability_Å3_per_formula_unit": 25.2, "static_permittivity_tensor": null, "electronic_permittivity_tensor": [[3.53, 0, 0], [0, 3.53, 0], [0, 0, 3.22]], "born_charges_e": [{"site": "Ba", "mean": 2.81, "tensor": [[2.54, 0, 0], [0, 2.54, 0], [0, 0, 3.35]]}, {"site": "Ta", "mean": 7.53, "tensor": [[8.07, 0, 0], [0, 8.07, 0], [0, 0, 6.43]]}, {"site": "P", "mean": 4.24, "tensor": [[4.41, 0, 0], [0, 4.41, 0], [0, 0, 3.91]]}, {"site": "O1", "mean": -1.78, "tensor": [[-1.5, 0, 0], [0, -1.5, 0], [0, 0, -2.34]]}, {"site": "O2", "mean": -2.95, "tensor": [[-1.17, 0, 0], [0, -5.51, 3.24], [0, 1.61, -2.19]]}, {"site": "O3", "mean": -2.32, "tensor": [[-3.06, 1.11, 1.15], [1.11, -1.78, -0.67], [0.9, -0.52, -2.13]]}], "infrared_active_frequencies_cm-1": [-58, 56, 118, 163, 193, 245, 314, 396, 418, 529, 589, 665, 942, 978, 1079, 1165], "permittivity_that_each_adds": null, "other_optical_frequencies_cm-1": [-105, 126, 131, 153, 202, 207, 260, 330, 401, 553, 592, 946, 1044, 1196], "highest_polar_longitudinal_frequency_cm-1": 1201}, "ground_state": {"method": "r²SCAN", "program": "dft", "energy_above_hull_meV_per_atom": 0, "magnetic_order": "none"}, "notes_on_the_results": {"notes": ["The static permittivity is too unsure to count as a result. A vibration at Γ is imaginary, at 105i cm⁻¹, so in r²SCAN the crystal would distort, unless zero-point motion or heat holds it. The ions' response holds only at a minimum. Moving the atoms along the vibration at 105i cm⁻¹ would lower the space group to R32. From the electrons and the real vibrations alone, the static permittivity would be 21.6 in the plane of a and b and 12.2 along c, with a mean of 18.5. That leaves out a polar vibration that came out imaginary or at zero, so a real crystal's value may be far higher for a field along that vibration's dipole.", "The lowest optical vibration's kinetic energy is 100% O, and the highest one's 57% O and 43% P.", "By site, the lowest vibration's kinetic energy is 74% O2 and 26% O3.", "The structure's symmetry forbids piezoelectricity."], "on_the_method": {"known_error": "In our tests against measurements, in r²SCAN, electronic permittivities under 5, in transition metals' compounds, were typically 10% off (4 crystals)."}}, "run_times": {"this_property": ["r²SCAN DFPT Γ-point phonons, permittivity and Born charges with their ground state (16 atoms, 49 k-points, further k-points of its own for the field's response): 1.7 min on 4 vCPUs (Intel Xeon 6975P-C)."]}}